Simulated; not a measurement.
{"formula": "BaAg2GaAl", "space_group": "Imm2", "property": "optical response and colour of a metal", "method": {"name": "r²SCAN", "program": "dft", "known_error": "In our tests on 21 metals, its reflectance near 633 nm missed the measured one by 4 percentage points in the median, but by 19 to 28 in copper, TiN and AuAl₂, and in an earlier test by 38 in VN."}, "notes": ["The spectrum is that of independent particles, without local fields or spin–orbit coupling. The free electrons' damping isn't calculated, but taken as 0.1 eV. The transitions between bands are smeared by 0.1 eV, and their lifetimes, which would smooth peaks and dips, are left out.", "A reflectance is a flat surface's at normal incidence, and the colour is that of its mirror reflection in daylight. They and ε are means over polarisations. The film is free-standing and has that mean ε, and the sunlight is AM1.5G. The sphere is far smaller than the wavelength, and a value for a range is a mean over photon energy.", "r²SCAN puts the filled d bands of Ag too high, so any transitions from them begin too low, in a true metal by some tenths of an eV.", "The lowest plasmon is taken as the first energy at which ε₁ rises through zero with an ε₂ under 2, or under 5 if that zero is sharp. The strongest peak of energy loss can lie far higher. Over 8 eV ε₁ often grazes zero, so the plasmon can be many eV wide, and another zero could have counted. Its energy hasn't been tested against measurement."], "values": {"unscreened_plasma_energy_of_free_electrons_eV": 4.3, "least_unscreened_plasma_energy_over_polarisations_eV": 4.08, "polarisation_of_plasmon_and_onset": "none, as they are those of the mean ε", "lowest_plasmon_eV": 9.85, "interband_onset_eV": null, "reflectance_percent": {"450 nm": 58, "550 nm": 61, "633 nm": 64, "650 nm": 65}, "permittivity_at_633_nm": {"ε1": -9.4, "ε2": 19}, "interband_ε2": {"0.5 eV": 18, "0.75 eV": 26, "1 eV": 30, "1.25 eV": 26, "1.5 eV": 30, "2 eV": 18, "3 eV": 7.5, "5 eV": 4.8}, "plasmonic_quality_−ε1/ε2_at_633_nm": 0.48, "colour_CIELAB": {"L*": 82, "a*": 0, "b*": 3, "C*": 3}, "sunlight_absorbed_by_an_opaque_piece_percent": 40, "daylight_through_a_10_nm_film_percent": 25, "width_of_hyperbolic_range_eV": 0.0, "absorption_of_a_small_sphere_in_water_um2_per_um3": {"400 to 700 nm": 21, "700 to 1350 nm": 4.5}, "mean_interband_ε2_from_800_to_2500_nm": 27}, "structure": {"cell": {"a": 4.587, "b": 4.664, "c": 11.045}, "sites": [["Ba", "2a", 0, 0, 0], ["Ag", "2a", 0, 0, 0.3804], ["Ag", "2b", 0, 0.5, 0.7372], ["Ga", "2a", 0, 0, 0.6271], ["Al", "2b", 0, 0.5, 0.2487]], "relaxed_in": "r²SCAN", "starting_structure": "a calculated one from the Alexandria database"}, "ground_state": {"method": "r²SCAN", "program": "dft", "energy_above_hull_meV_per_atom": 56, "magnetic_order": "none"}, "notes_on_the_results": {"notes": ["The free electrons' plasma energy is 4.30 eV (4.1 along a, 4.5 along b and 4.3 along c). The mean ε₁ first rises through zero at 0.76 eV, but with an ε₂ of 31 that is too damped to count as a plasmon. The lowest zero that is sharp, or has little loss, is the plasmon at 9.85 eV.", "Up to 8 eV, the mean ε₂ of the transitions between bands has a local peak of 31 at 1.6 eV. It is already over 1 at 0.3 eV, the lowest energy that is looked at, so no onset is given. A clear window, in which it stays under 1 just above the plasmon, is looked for only where the plasmon lies under 5 eV.", "At 633 nm, depending on the polarisation, it reflects 67% along a, 59% along b and 65% along c, a contrast of 8 points.", "The absorption of a small sphere of it in water has no strong, clear peak between 0.5 and 5 eV, but rises to 103 μm² per μm³ by 5 eV. The sphere's plasmon needs ε₁ near −3.5 and a small ε₂.", "From 0.72 eV to 1.71 eV, ε₁ is negative for one polarisation and positive for another, and that is the widest of several such stretches. But to count as hyperbolic it has to be larger in size than ε₂ in both, and no such range is 0.05 eV wide. Within that stretch it comes nearest at 1.59 eV, where ε is 15 + 43i along a, −3.5 + 24i along b and −9.9 + 27i along c."]}, "run_times": {"this_property": ["r²SCAN single point with independent-particle optics (5 atoms, 480 k-points, 240-point k-mesh for the optics, 72 bands, k·p interpolation between the k-points): 66 s on 4 vCPUs (AMD EPYC)."]}}